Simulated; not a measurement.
{"material": "Ge/Si₀.₂₁₈₇₅Ge₀.₆₈₇₅Sn₀.₀₉₃₇₅ on Ge(110)", "family": "junctions of silicon, germanium and tin", "design": {"substrate": "Ge", "face": "110", "first": "Ge", "second": "Si0.21875Ge0.6875Sn0.09375"}, "junction": "Ge/Si₀.₂₁₈₇₅Ge₀.₆₈₇₅Sn₀.₀₉₃₇₅ on Ge(110)", "substrate": "Ge", "face": "110", "method": "VASP. Each layer is strained to the substrate's lattice and relaxed in r²SCAN+rVV10. Its band edges are HSE06's, plus the shift that spin–orbit coupling gives the valence edge in r²SCAN. A superlattice of the two, relaxed in r²SCAN, lines them up. An alloy's conduction edge is the centre of its lowest unfolded valley. Its valence edge comes from the centre of its cell's three top levels, split again by the standard three-band formula, with its parents' calculated splitting under this strain and the cell's own strength of spin–orbit coupling.", "check_against_measurements": {"summary": "Against 19 measured junctions on (001), the barrier for holes missed by 0.10 eV on average, which passed narrowly. Most were measured by only one laboratory each, 17 have pure silicon as one side, and only three differ in tin, by up to 10%. The four barriers for electrons all join silicon to alloys with at most 35% germanium, so those in germanium-rich or tin alloys are unchecked, as are junctions of germanium with its tin alloys, the (110) face and the gaps.", "properties": {"barrier for holes": {"bar": "met", "least_change_taken_as_resolved": "0.2 eV"}, "barrier for electrons": {"bar": "missed, with only four measured junctions against the six needed, though those were 0.05 eV off on average", "least_change_taken_as_resolved": "0.2 eV"}}}, "limits": "The atoms are at rest and the interfaces abrupt. Each layer is taken as coherent and uniform, whether or not it could be grown so. This method's gaps are mostly too small, by up to about 0.3 eV in cubic III–V compounds, 0.5 in cubic II–VI ones and 0.9 in ZnO, so it can close a narrow gap that is really open. Against the centre of the top levels in cells of 256 atoms, in r²SCAN without spin–orbit coupling, an alloy's valence edge was mostly within 0.04 eV, but up to 0.12 too low in alloys of very unlike anions, whose highest, partly localised level lay up to 0.18 above it. The small cell also mixes the valleys, so the conduction edge can lie 0.3 eV above the cell's lowest level, and is then uncertain by about 0.1.", "definition": "A barrier is the step in energy that a carrier meets in passing from the first layer into the second, as the mean of the superlattice's two interfaces. For electrons it is the second layer's conduction edge less the first's, and for holes the first layer's valence edge less the second's.", "barriers_eV": {"HSE06": {"electrons": 0.007, "holes": -0.008}, "HSE06 with spin–orbit coupling": {"electrons": 0.007, "holes": -0.009}}, "alignment_as_calculated": "of type II, with electrons in the first layer and holes in the second, whose edges lie 0.71 eV apart, though its smaller barrier is near enough to zero for the method's error to change the type", "first_layer": {"material": "Ge", "cell": "four atoms", "unstrained_a_by_Vegards_law_A": 5.65, "mean_strain_in_plane_percent": 0.0, "strain_along_growth_axis_percent": -0.0, "mean_tensile_stress_in_plane_GPa": -0.1, "mean_bond_lengths_A": {"Ge–Ge": 2.447}, "band_gap_eV": {"HSE06": 0.812, "HSE06 with spin–orbit coupling": 0.716}, "HSE06_valleys_above_conduction_edge_eV": {"L": [-0.0, -0.0, 0.0, 0.0], "Γ": [0.09], "Δ": [0.24, 0.24, 0.24], "X": [0.44, 0.44, 0.44]}, "r2SCAN_splitting_of_top_two_valence_bands_eV": 0.0, "structure_before_relaxing": {"cell_A": [[3.995, 0.0, 0.0], [0.0, 5.65, 0.0], [0.0, 0.0, 3.995]], "symbols": ["Ge", "Ge", "Ge", "Ge"], "positions_A": [[0.0, 0.0, 0.999], [0.0, 1.412, 2.996], [1.998, 2.825, 2.996], [1.998, 4.238, 0.999]]}, "structure_after_relaxing": {"cell_A": [[3.995, 0.0, 0.0], [0.0, 5.65, 0.0], [0.0, 0.0, 3.995]], "symbols": ["Ge", "Ge", "Ge", "Ge"], "positions_A": [[0.0, 0.0, 0.999], [0.0, 1.412, 2.996], [1.998, 2.825, 2.996], [1.998, 4.238, 0.999]]}}, "second_layer": {"material": "Si0.21875Ge0.6875Sn0.09375", "cell": "one special quasirandom structure of 32 atoms", "unstrained_a_by_Vegards_law_A": 5.685, "mean_strain_in_plane_percent": -0.62, "strain_along_growth_axis_percent": 0.3, "mean_tensile_stress_in_plane_GPa": -0.9, "mean_bond_lengths_A": {"Ge–Ge": 2.449, "Ge–Sn": 2.568, "Si–Ge": 2.412, "Si–Si": 2.388, "Si–Sn": 2.538, "Sn–Sn": 2.692}, "band_gap_eV": {"HSE06": 0.811, "HSE06 with spin–orbit coupling": 0.714}, "HSE06_valleys_above_conduction_edge_eV": {"Δ": [0.1, 0.1, 0.0], "L": [0.09, 0.1, 0.02, 0.01], "X": [0.18, 0.18, 0.09], "Γ": [0.42]}, "splitting_of_top_two_valence_bands_from_its_parents_under_this_strain_eV": 0.051, "small_cells_own_highest_level_above_the_valence_edge_eV": 0.032, "structure_before_relaxing": {"cell_A": [[7.99, 0.0, 0.0], [0.0, 11.3, 0.0], [0.0, 0.0, 8.07]], "symbols": ["Ge", "Ge", "Si", "Sn", "Ge", "Ge", "Ge", "Ge", "Ge", "Si", "Ge", "Si", "Si", "Sn", "Ge", "Si", "Ge", "Ge", "Ge", "Ge", "Ge", "Ge", "Ge", "Ge", "Sn", "Ge", "Si", "Si", "Ge", "Ge", "Ge", "Ge"], "positions_A": [[0.0, 0.0, 1.009], [0.0, 1.412, 3.026], [1.998, 2.825, 3.026], [1.998, 4.238, 1.009], [0.0, 0.0, 5.044], [0.0, 1.412, 7.061], [1.998, 2.825, 7.061], [1.998, 4.238, 5.044], [0.0, 5.65, 1.009], [0.0, 7.062, 3.026], [1.998, 8.475, 3.026], [1.998, 9.888, 1.009], [0.0, 5.65, 5.044], [0.0, 7.062, 7.061], [1.998, 8.475, 7.061], [1.998, 9.888, 5.044], [3.995, 0.0, 1.009], [3.995, 1.412, 3.026], [5.993, 2.825, 3.026], [5.993, 4.238, 1.009], [3.995, 0.0, 5.044], [3.995, 1.412, 7.061], [5.993, 2.825, 7.061], [5.993, 4.238, 5.044], [3.995, 5.65, 1.009], [3.995, 7.062, 3.026], [5.993, 8.475, 3.026], [5.993, 9.888, 1.009], [3.995, 5.65, 5.044], [3.995, 7.062, 7.061], [5.993, 8.475, 7.061], [5.993, 9.888, 5.044]]}, "structure_after_relaxing": {"cell_A": [[7.99, 0.0, 0.0], [0.0, 11.3, 0.0], [0.0, 0.0, 8.064]], "symbols": ["Ge", "Ge", "Si", "Sn", "Ge", "Ge", "Ge", "Ge", "Ge", "Si", "Ge", "Si", "Si", "Sn", "Ge", "Si", "Ge", "Ge", "Ge", "Ge", "Ge", "Ge", "Ge", "Ge", "Sn", "Ge", "Si", "Si", "Ge", "Ge", "Ge", "Ge"], "positions_A": [[0.003, -0.041, 1.02], [0.019, 1.367, 3.057], [1.999, 2.705, 3.126], [1.926, 4.12, 1.048], [0.014, -0.043, 5.034], [-0.01, 1.339, 7.028], [1.979, 2.739, 6.942], [1.982, 4.222, 4.978], [-0.086, 5.679, 1.144], [-0.042, 7.093, 3.068], [1.95, 8.519, 3.044], [2.005, 9.898, 1.027], [-0.001, 5.609, 4.915], [-0.007, 7.056, 7.027], [2.053, 8.619, 7.04], [1.994, 9.921, 5.025], [3.995, -0.027, 1.04], [3.982, 1.389, 3.046], [5.996, 2.776, 3.045], [6.056, 4.143, 1.028], [3.987, -0.031, 5.016], [4.012, 1.367, 7.04], [6.021, 2.805, 7.034], [6.01, 4.243, 5.015], [4.068, 5.748, 1.005], [4.028, 7.203, 3.117], [6.032, 8.515, 3.036], [5.987, 9.884, 1.058], [3.997, 5.677, 5.022], [3.999, 7.185, 6.948], [5.935, 8.616, 7.056], [6.003, 9.903, 4.994]]}}, "superlattice_before_relaxing": {"cell_A": [[7.99, 0.0, 0.0], [0.0, 11.3, 0.0], [0.0, 0.0, 32.108]], "symbols": ["Ge", "Ge", "Ge", "Ge", "Ge", "Ge", "Ge", "Ge", "Ge", "Ge", "Ge", "Ge", "Ge", "Ge", "Ge", "Ge", "Ge", "Ge", "Ge", "Ge", "Ge", "Ge", "Ge", "Ge", "Ge", "Ge", "Ge", "Ge", "Ge", "Ge", "Ge", "Ge", "Ge", "Ge", "Ge", "Ge", "Ge", "Ge", "Ge", "Ge", "Ge", "Ge", "Ge", "Ge", "Ge", "Ge", "Ge", "Ge", "Ge", "Ge", "Ge", "Ge", "Ge", "Ge", "Ge", "Ge", "Ge", "Ge", "Ge", "Ge", "Ge", "Ge", "Ge", "Ge", "Ge", "Ge", "Si", "Sn", "Ge", "Ge", "Ge", "Ge", "Ge", "Si", "Ge", "Si", "Si", "Sn", "Ge", "Si", "Ge", "Ge", "Ge", "Ge", "Ge", "Ge", "Ge", "Ge", "Sn", "Ge", "Si", "Si", "Ge", "Ge", "Ge", "Ge", "Ge", "Ge", "Si", "Sn", "Ge", "Ge", "Ge", "Ge", "Ge", "Si", "Ge", "Si", "Si", "Sn", "Ge", "Si", "Ge", "Ge", "Ge", "Ge", "Ge", "Ge", "Ge", "Ge", "Sn", "Ge", "Si", "Si", "Ge", "Ge", "Ge", "Ge"], "positions_A": [[7.99, 0.0, 0.999], [7.99, 1.412, 2.996], [1.998, 2.825, 2.996], [1.998, 4.238, 0.999], [7.99, 0.0, 4.994], [7.99, 1.412, 6.992], [1.998, 2.825, 6.992], [1.998, 4.238, 4.994], [7.99, 0.0, 8.989], [7.99, 1.412, 10.987], [1.998, 2.825, 10.987], [1.998, 4.238, 8.989], [7.99, 0.0, 12.984], [7.99, 1.412, 14.982], [1.998, 2.825, 14.982], [1.998, 4.238, 12.984], [7.99, 5.65, 0.999], [7.99, 7.062, 2.996], [1.998, 8.475, 2.996], [1.998, 9.888, 0.999], [7.99, 5.65, 4.994], [7.99, 7.062, 6.992], [1.998, 8.475, 6.992], [1.998, 9.888, 4.994], [7.99, 5.65, 8.989], [7.99, 7.062, 10.987], [1.998, 8.475, 10.987], [1.998, 9.888, 8.989], [7.99, 5.65, 12.984], [7.99, 7.062, 14.982], [1.998, 8.475, 14.982], [1.998, 9.888, 12.984], [3.995, 0.0, 0.999], [3.995, 1.412, 2.996], [5.993, 2.825, 2.996], [5.993, 4.238, 0.999], [3.995, 0.0, 4.994], [3.995, 1.412, 6.992], [5.993, 2.825, 6.992], [5.993, 4.238, 4.994], [3.995, 0.0, 8.989], [3.995, 1.412, 10.987], [5.993, 2.825, 10.987], [5.993, 4.238, 8.989], [3.995, 0.0, 12.984], [3.995, 1.412, 14.982], [5.993, 2.825, 14.982], [5.993, 4.238, 12.984], [3.995, 5.65, 0.999], [3.995, 7.062, 2.996], [5.993, 8.475, 2.996], [5.993, 9.888, 0.999], [3.995, 5.65, 4.994], [3.995, 7.062, 6.992], [5.993, 8.475, 6.992], [5.993, 9.888, 4.994], [3.995, 5.65, 8.989], [3.995, 7.062, 10.987], [5.993, 8.475, 10.987], [5.993, 9.888, 8.989], [3.995, 5.65, 12.984], [3.995, 7.062, 14.982], [5.993, 8.475, 14.982], [5.993, 9.888, 12.984], [0.003, 11.259, 17.0], [0.019, 1.367, 19.038], [1.999, 2.705, 19.107], [1.926, 4.12, 17.028], [0.014, 11.257, 21.014], [7.98, 1.339, 23.009], [1.979, 2.739, 22.923], [1.982, 4.222, 20.959], [7.904, 5.679, 17.125], [7.948, 7.093, 19.048], [1.95, 8.519, 19.025], [2.005, 9.898, 17.008], [7.989, 5.609, 20.896], [7.984, 7.056, 23.007], [2.053, 8.619, 23.021], [1.994, 9.921, 21.005], [3.995, 11.273, 17.021], [3.982, 1.389, 19.026], [5.996, 2.776, 19.025], [6.056, 4.143, 17.008], [3.987, 11.269, 20.997], [4.012, 1.367, 23.021], [6.021, 2.805, 23.014], [6.01, 4.243, 20.996], [4.068, 5.748, 16.985], [4.028, 7.203, 19.098], [6.032, 8.515, 19.017], [5.987, 9.884, 17.039], [3.997, 5.677, 21.002], [3.999, 7.185, 22.928], [5.935, 8.616, 23.036], [6.003, 9.903, 20.974], [0.003, 11.259, 25.064], [0.019, 1.367, 27.101], [1.999, 2.705, 27.171], [1.926, 4.12, 25.092], [0.014, 11.257, 29.078], [7.98, 1.339, 31.073], [1.979, 2.739, 30.987], [1.982, 4.222, 29.023], [7.904, 5.679, 25.189], [7.948, 7.093, 27.112], [1.95, 8.519, 27.089], [2.005, 9.898, 25.072], [7.989, 5.609, 28.96], [7.984, 7.056, 31.071], [2.053, 8.619, 31.085], [1.994, 9.921, 29.069], [3.995, 11.273, 25.085], [3.982, 1.389, 27.09], [5.996, 2.776, 27.089], [6.056, 4.143, 25.072], [3.987, 11.269, 29.061], [4.012, 1.367, 31.085], [6.021, 2.805, 31.078], [6.01, 4.243, 29.06], [4.068, 5.748, 25.049], [4.028, 7.203, 27.162], [6.032, 8.515, 27.081], [5.987, 9.884, 25.103], [3.997, 5.677, 29.066], [3.999, 7.185, 30.992], [5.935, 8.616, 31.1], [6.003, 9.903, 29.038]]}, "superlattice_after_relaxing": {"cell_A": [[7.99, 0.0, 0.0], [0.0, 11.3, 0.0], [0.0, 0.0, 32.108]], "symbols": ["Ge", "Ge", "Ge", "Ge", "Ge", "Ge", "Ge", "Ge", "Ge", "Ge", "Ge", "Ge", "Ge", "Ge", "Ge", "Ge", "Ge", "Ge", "Ge", "Ge", "Ge", "Ge", "Ge", "Ge", "Ge", "Ge", "Ge", "Ge", "Ge", "Ge", "Ge", "Ge", "Ge", "Ge", "Ge", "Ge", "Ge", "Ge", "Ge", "Ge", "Ge", "Ge", "Ge", "Ge", "Ge", "Ge", "Ge", "Ge", "Ge", "Ge", "Ge", "Ge", "Ge", "Ge", "Ge", "Ge", "Ge", "Ge", "Ge", "Ge", "Ge", "Ge", "Ge", "Ge", "Ge", "Ge", "Si", "Sn", "Ge", "Ge", "Ge", "Ge", "Ge", "Si", "Ge", "Si", "Si", "Sn", "Ge", "Si", "Ge", "Ge", "Ge", "Ge", "Ge", "Ge", "Ge", "Ge", "Sn", "Ge", "Si", "Si", "Ge", "Ge", "Ge", "Ge", "Ge", "Ge", "Si", "Sn", "Ge", "Ge", "Ge", "Ge", "Ge", "Si", "Ge", "Si", "Si", "Sn", "Ge", "Si", "Ge", "Ge", "Ge", "Ge", "Ge", "Ge", "Ge", "Ge", "Sn", "Ge", "Si", "Si", "Ge", "Ge", "Ge", "Ge"], "positions_A": [[7.988, 0.014, 0.971], [7.987, 1.408, 2.983], [2.006, 2.806, 3.005], [2.017, 4.208, 1.012], [7.988, -0.006, 4.979], [7.989, 1.403, 6.978], [1.997, 2.816, 6.974], [1.994, 4.241, 4.985], [7.989, 0.002, 8.987], [7.992, 1.437, 10.971], [2.002, 2.844, 10.966], [1.999, 4.234, 8.963], [7.981, -0.011, 12.934], [7.974, 1.317, 14.969], [1.985, 2.697, 14.894], [2.0, 4.224, 12.984], [7.992, 5.569, 1.079], [7.988, 7.065, 3.004], [1.998, 8.482, 2.96], [2.014, 9.92, 0.963], [7.99, 5.661, 5.008], [7.99, 7.063, 7.009], [1.994, 8.477, 6.991], [1.992, 9.877, 4.978], [7.992, 5.642, 8.998], [7.995, 7.041, 11.006], [2.0, 8.461, 11.002], [1.996, 9.884, 9.0], [7.99, 5.647, 13.025], [7.97, 7.101, 15.004], [1.976, 8.53, 15.031], [1.989, 9.896, 12.993], [3.994, 0.052, 0.982], [3.996, 1.402, 3.015], [5.982, 2.814, 2.997], [5.971, 4.211, 0.99], [3.996, -0.023, 4.996], [3.995, 1.401, 6.989], [5.992, 2.819, 6.983], [5.994, 4.242, 4.987], [3.996, -0.002, 8.999], [3.993, 1.42, 10.994], [5.988, 2.838, 10.994], [5.99, 4.234, 8.983], [4.005, -0.011, 12.98], [4.02, 1.347, 15.013], [6.018, 2.784, 15.005], [5.992, 4.229, 13.017], [3.989, 5.657, 0.993], [3.995, 7.067, 2.984], [5.99, 8.483, 2.964], [5.973, 9.917, 0.968], [3.994, 5.655, 4.981], [3.995, 7.067, 6.976], [5.995, 8.475, 6.99], [5.997, 9.875, 4.981], [3.993, 5.644, 8.958], [3.991, 7.037, 10.96], [5.991, 8.445, 10.989], [5.993, 9.881, 8.998], [3.997, 5.656, 12.975], [4.009, 7.187, 14.878], [6.011, 8.567, 15.011], [6.001, 9.892, 12.96], [0.005, 11.244, 17.026], [0.024, 1.369, 19.049], [1.994, 2.72, 19.098], [1.902, 4.148, 17.018], [0.017, 11.263, 21.028], [7.981, 1.347, 23.022], [1.979, 2.749, 22.942], [1.986, 4.218, 20.966], [7.907, 5.762, 17.041], [7.951, 7.092, 19.037], [1.949, 8.513, 19.06], [1.99, 9.865, 17.045], [7.991, 5.599, 20.876], [7.987, 7.055, 22.985], [2.056, 8.619, 23.023], [1.998, 9.929, 21.02], [3.996, 11.223, 17.035], [3.982, 1.396, 19.008], [6.008, 2.786, 19.025], [6.086, 4.171, 17.017], [3.986, 11.287, 20.994], [4.011, 1.377, 23.022], [6.021, 2.811, 23.021], [6.011, 4.24, 21.002], [4.073, 5.739, 16.995], [4.029, 7.198, 19.11], [6.036, 8.507, 19.044], [6.005, 9.855, 17.069], [4.0, 5.674, 21.016], [4.001, 7.18, 22.948], [5.936, 8.615, 23.04], [5.999, 9.912, 20.986], [0.004, 11.257, 25.068], [0.017, 1.345, 27.116], [1.994, 2.69, 27.198], [1.925, 4.122, 25.123], [0.021, 11.268, 29.127], [7.995, 1.433, 31.084], [1.99, 2.865, 31.075], [1.976, 4.236, 29.028], [7.904, 5.688, 25.177], [7.944, 7.113, 27.092], [1.947, 8.533, 27.075], [2.006, 9.9, 25.063], [7.988, 5.617, 28.921], [8.001, 7.026, 31.049], [2.078, 8.564, 31.035], [2.0, 9.915, 29.06], [3.994, 11.275, 25.076], [3.982, 1.384, 27.084], [6.001, 2.764, 27.083], [6.058, 4.147, 25.077], [3.977, 11.28, 29.064], [3.988, 1.434, 31.052], [5.997, 2.849, 31.053], [6.011, 4.254, 29.028], [4.069, 5.756, 25.086], [4.03, 7.227, 27.196], [6.033, 8.541, 27.078], [5.986, 9.89, 25.098], [3.994, 5.67, 29.08], [3.981, 7.059, 31.097], [5.91, 8.523, 31.069], [5.993, 9.899, 29.06]]}, "run_times": ["r²SCAN+rVV10 relaxation of a strained layer in VASP, 2 runs (4 to 32 atoms): 65 to 2,344 s each on 16 vCPUs (AMD EPYC, Intel Xeon).", "r²SCAN and HSE06 levels of a strained layer in VASP, 2 runs (4 to 32 atoms): 246 to 3,692 s each on 16 vCPUs (Intel Xeon).", "r²SCAN levels of a strained layer, without and with spin–orbit coupling, in VASP, 2 runs (4 to 32 atoms): 62 to 906 s each on 16 vCPUs (AMD EPYC, Intel Xeon).", "r²SCAN relaxation of the superlattice in VASP (128 atoms): 3,669 s on 60 vCPUs (AMD EPYC)."]}